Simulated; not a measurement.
{"formula": "NaZnRhF6", "space_group": "P-31c", "property": "band gap", "method": {"name": "HSE06, without phonons or spin–orbit coupling, but for the values that name the coupling", "program": "dft", "known_error": "In our tests on 13 compounds of Ru, Rh or Os without moments, to which it gave under 2.3 eV, HSE06's gap was always wider than the measured one, by 0.35 eV on average."}, "notes": ["If this gap lies between the filled and the empty d levels of Rh, excitations within that shell can absorb light far below it.", "HSE06's band edges were sought on its k-mesh, at points where the ground state's bands lie at or near their edges, and where its own levels pointed to a narrower gap. So a place that symmetry doesn't fix is usually taken from those bands, and is only rough.", "Coordinates of k are in the reciprocal axes of the conventional cell."], "structure": {"cell": {"a": 5.289, "c": 9.59}, "sites": [["Na", "2b", 0, 0, 0], ["Zn", "2c", "1/3", "2/3", 0.25], ["Rh", "2d", "2/3", "1/3", 0.25], ["F", "12i", 0.0077, 0.3582, 0.6394]], "relaxed_in": "r²SCAN", "starting_structure": "a calculated one from the Alexandria database"}, "values": {"band_gap_eV": 4.71, "gap_type": "direct", "valence_top_at": "near k = (0.46, 0.04, 0.27)", "conduction_bottom_at": "near k = (0.46, 0.04, 0.27)", "least_direct_gap_eV": 4.71, "band_gap_with_spin_orbit_eV": 4.63}, "ground_state": {"method": "r²SCAN", "program": "dft", "energy_above_hull_meV_per_atom": 0, "band_gap_eV": 2.79, "magnetic_order": "none"}, "notes_on_the_results": {"notes": ["The conduction bands are as low at a point near k = (0.43, 0.14, 0.25), to within 0.01 eV.", "The gap with spin–orbit coupling is HSE06's, less the 0.08 eV that the coupling takes from the gap in r²SCAN on this structure."]}, "run_times": {"this_property": ["HSE06 single point with band energies (18 atoms, 48 k-points, bands at 7 k-points): 58 s on 16 vCPUs (Intel Xeon).", "r²SCAN+SOC single point with band energies (18 atoms, 48 k-points, with a search for the band edges over many further k-points): 17 s on 16 vCPUs (Intel Xeon).", "Together these used 20 vCPU-minutes.", "Of these, the runs added for a study of the band edges with spin–orbit coupling (methods run: r²SCAN+SOC) used 4.5 vCPU-minutes.", "A calculation may also rest on runs that weren't added for it."]}}